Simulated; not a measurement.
{"formula": "FeSn2(CN)6", "space_group": "P-3", "property": "Seebeck coefficient against doping and temperature", "of": {"carriers": "electrons"}, "method": {"name": "Boltzmann equation at a constant relaxation time, on r²SCAN's bands with spin–orbit coupling and without rVV10", "program": "The DFT code and BoltzTraP2 26.3.1", "known_error": "In our only tests with gaps over 1 eV in r²SCAN, on three oxides and TiCoSb, whose gaps reach 2.2 eV, it fell short of all 14 measured coefficients, typically by a third."}, "notes": ["BoltzTraP2 interpolated the bands from 156 k-points that symmetry leaves distinct, and misses further points near the edges by about 1 meV.", "Each mass is that of one parabolic band with as many electrons and the same conductivity or Seebeck coefficient.", "The values without an axis are for grains of all orientations side by side.", "While one sign of carrier conducts, the coefficient depends on how the relaxation time changes with energy, and not on its length. The second set of values has scattering in proportion to the density of states, which in doped crystals missed measurements by more, nearly always falling short, and sometimes had the wrong sign.", "Doping only moves the Fermi level in the static crystal's bands, which is crude at 10²¹ per cm³. Phonon drag and polarons are left out, and whether the crystal can be so doped or so heated isn't calculated.", "The remaining notes are on the crystal's structure and ground state.", "The gap in r²SCAN+rVV10 is typically 20 to 30% too narrow, by our tests."], "caution": "Some of these results are doubtful; see the notes after them.", "values": {"net_doping_per_cm3": [1e+18, 1e+19, 1e+20, 1e+21], "seebeck_coefficient_microvolt_per_K": {"300 K": [-697, -499, -303, -121], "600 K": [-774, -576, -378, -186], "900 K": [-816, -618, -420, -224]}, "seebeck_coefficient_with_scattering_by_density_of_states_microvolt_per_K": {"300 K": [-647, -449, -255, -92], "600 K": [-739, -540, -343, -158], "900 K": [-788, -590, -392, -201]}, "seebeck_coefficient_by_axis_microvolt_per_K": {"a": {"300 K": [-696, -498, -302, -120], "600 K": [-776, -577, -380, -188], "900 K": [-818, -620, -422, -227]}, "c": {"300 K": [-700, -502, -306, -122], "600 K": [-768, -570, -372, -176], "900 K": [-807, -608, -410, -214]}}, "conductivity_over_relaxation_time_1e18_per_ohm_m_s": {"300 K": [0.011, 0.11, 1.1, 9.5], "600 K": [0.0088, 0.088, 0.88, 8.1], "900 K": [0.0076, 0.076, 0.75, 7.2]}, "conductivity_over_relaxation_time_by_axis_1e18_per_ohm_m_s": {"a": {"300 K": [0.013, 0.13, 1.3, 11], "600 K": [0.011, 0.11, 1.0, 9.7], "900 K": [0.0091, 0.091, 0.91, 8.7]}, "c": {"300 K": [0.0068, 0.068, 0.67, 6.0], "600 K": [0.0054, 0.054, 0.53, 4.9], "900 K": [0.0044, 0.044, 0.44, 4.1]}}, "fermi_level_above_the_conduction_band_bottom_eV": {"300 K": [-0.15, -0.09, -0.03, 0.05], "600 K": [-0.35, -0.23, -0.12, 0.02], "900 K": [-0.58, -0.4, -0.22, -0.02]}, "conductivity_mass_in_electron_masses": {"300 K": [2.5, 2.5, 2.6, 3.0], "600 K": [3.2, 3.2, 3.2, 3.5], "900 K": [3.7, 3.7, 3.7, 3.9]}, "seebeck_mass_in_electron_masses": {"300 K": [4.8, 4.8, 4.8, 4.5], "600 K": [4.4, 4.4, 4.4, 4.2], "900 K": [4.0, 4.0, 4.0, 3.9]}, "highest_power_factor_over_relaxation_time_1e10_W_per_m_K2_s": {"300 K": 15, "600 K": 28, "900 K": 36}, "doping_at_that_power_factor_per_cm3": {"300 K": 5e+20, "600 K": 1e+21, "900 K": 1e+21}, "seebeck_coefficient_at_that_power_factor_microvolt_per_K": {"300 K": -166, "600 K": -186, "900 K": -224}, "gap_of_these_bands_eV": 3.74}, "structure": {"cell": {"a": 7.132, "c": 5.217}, "sites": [["Fe", "1a", 0, 0, 0], ["Sn", "2d", "1/3", "2/3", 0.4143], ["C", "6g", 0.0775, 0.2459, 0.8002], ["N", "6g", 0.1217, 0.4038, 0.6859]], "relaxed_in": "r²SCAN+rVV10", "starting_structure": "a calculated one from the Materials Project"}, "ground_state": {"method": "r²SCAN+rVV10", "program": "dft", "energy_above_hull_meV_per_atom": 249, "magnetic_order": "none"}, "notes_on_the_results": {"notes": ["The bands have a gap of 3.74 eV, against a gap of 3.78 eV without spin–orbit coupling.", "Within 0.3 eV of their bottom, the conduction bands have minima at M (3 valleys) and at a point near k = (0.33, 0.33, 0.13) (2 valleys, 0.26 eV higher). Here k is in the reciprocal axes of the conventional cell. Valleys with a barrier of under 15 meV between them count as one.", "The highest power factor is sought among the dopings of 10¹⁷ to 10²¹ per cm³ that give the coefficient the carriers' own sign, and leave the Fermi level within 0.5 eV of the gap. At 600 and 900 K it is still rising at one of those limits."]}, "run_times": {"this_property": ["r²SCAN single point, 2 runs (15 atoms): 7 s (48 k-points) and 16 s (162 k-points) on 4 vCPUs (Intel Xeon).", "r²SCAN single point with band energies, 2 runs (15 atoms, 48 k-points, bands at 69 k-points): 9 s each on 4 vCPUs.", "r²SCAN+SOC single point with band energies, 2 runs (15 atoms, 48 k-points): 16 s (bands at 34 k-points) and 27 s (bands at 162 k-points) on 16 vCPUs.", "BoltzTraP2, band interpolation and Boltzmann transport (15 atoms, 13 bands, 156 irreducible k-points): 4 s on 4 vCPUs (AMD EPYC).", "BoltzTraP2, band interpolation and search for valleys (15 atoms, 13 bands, 156 irreducible k-points): 2 s on 4 vCPUs (Intel Xeon).", "Together these used 15 vCPU-minutes."]}}